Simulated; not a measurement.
{"formula": "PdCuAu6", "space_group": "P4/mmm", "property": "Bader charges", "method": {"name": "r²SCAN, with Bader's analysis of the density", "program": "our DFT code", "known_error": "In our tests on over 100 crystals, our DFT code's and VASP's mean charges of an element differed by 0.01 e in the median, and by about 0.3 e at most, in perchlorates, where our DFT code's match a calculation with all the electrons."}, "notes": ["Sites are numbered by element in the order of the structure's list, and are given only where an element's atoms differ by 0.05 e or more.", "A Bader charge is not an oxidation state: in a salt it's usually smaller, and in an alloy it also counts how the atoms share the space.", "Our own script averages the atoms' charges, and gives any maximum of the density on a bond between two like atoms of a non-metal or metalloid to those atoms.", "Electrons between the atoms, as in an electride, count as an atom's unless the density has a maximum there.", "The values leave out spin–orbit coupling."], "structure": {"cell": {"a": 4.037, "c": 8.089}, "sites": [["Pd", "1a", 0, 0, 0], ["Cu", "1b", 0, 0, 0.5], ["Au", "1c", 0.5, 0.5, 0], ["Au", "1d", 0.5, 0.5, 0.5], ["Au", "4i", 0, 0.5, 0.2552]], "relaxed_in": "r²SCAN", "starting_structure": "a calculated one from the Alexandria database"}, "values": {"mean_charges_e": {"Pd": 0.07, "Cu": 0.44, "Au": -0.09}, "charges_of_unlike_sites_e": {"Au1": -0.05, "Au2": -0.12, "Au3": -0.09}, "mean_basin_volumes_Å3": {"Pd": 15.3, "Cu": 11.4, "Au": 17.5}}, "ground_state": {"method": "r²SCAN", "program": "our DFT code", "energy_above_hull_meV_per_atom": 9, "magnetic_order": "none"}, "run_times": {"this_property": ["Our DFT code, r²SCAN single point with Bader charges (8 atoms, 648 k-points): 23 s on 4 vCPUs (AMD EPYC)."]}}